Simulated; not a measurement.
{"formula": "CaNiGeSi2", "space_group": "I4mm", "property": "plasma frequency and Fermi velocity", "method": {"name": "r²SCAN", "program": "The DFT code and BoltzTraP2 26.3.1", "known_error": "In our tests on 28 metals, its plasma frequencies missed the measured ones by 13% in the median and were mostly too high, most of all in the magnets Fe and FeSn, at 1.7 and 2.6 times the measured."}, "notes": ["BoltzTraP2 interpolated the bands from 556 irreducible k-points. The sums over the Fermi surface are at 300 K, without spin–orbit coupling. The plasma frequency is Drude's, unscreened. All electrons are taken to have one mean free path λ, which isn't calculated. Correlations that make electrons heavier are left out."], "values": {"plasma_frequency_eV": 4.5, "rms_fermi_velocity_1e5_m_per_s": 6.87, "resistivity_times_mean_free_path_1e-16_ohm_m2": 17.5, "lowest_plasma_frequency_eV": 3.75, "highest_plasma_frequency_eV": 4.83, "resistivity_times_mean_free_path_along_best_axis_1e-16_ohm_m2": 16.2, "resistivity_times_mean_free_path_along_worst_axis_1e-16_ohm_m2": 20.8}, "structure": {"cell": {"a": 4.105, "c": 9.839}, "sites": [["Ca", "2a", 0, 0, 0], ["Ni", "2a", 0, 0, 0.3481], ["Ge", "2a", 0, 0, 0.586], ["Si", "4b", 0, 0.5, 0.2484]], "relaxed_in": "r²SCAN", "starting_structure": "a calculated one from the Open Quantum Materials Database"}, "ground_state": {"method": "r²SCAN", "program": "dft", "energy_above_hull_meV_per_atom": 66, "magnetic_order": "none"}, "notes_on_the_results": {"notes": ["The plasma frequency is 4.83 eV in the ab plane and 3.75 along c, with a root mean square of 4.50. On their own k-mesh, these sums have 0.27 states per eV and atom at the Fermi level.", "The resistivity times λ is 16.2 × 10⁻¹⁶ Ω m² in the ab plane and 20.8 along c, with a harmonic mean of 17.5."]}, "run_times": {"this_property": ["r²SCAN single point with band energies, 4 runs (5 atoms, 512 k-points): from 7 s (bands at 89 k-points) to 20 s (bands at 320 k-points) on 4 vCPUs (AMD EPYC), summing to 65 s.", "r²SCAN single point with band energies (5 atoms, 512 k-points, bands at 556 k-points): 7 s on 16 vCPUs (AMD EPYC).", "BoltzTraP2, band interpolation and Boltzmann transport, 3 runs (5 atoms, 3 bands): from 11 s (264 irreducible k-points) to 13 s (556 irreducible k-points) on 4 vCPUs (AMD EPYC), summing to 36 s.", "Together these used 8.6 vCPU-minutes."]}}